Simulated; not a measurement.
{"formula": "AgMg2AlTe4", "space_group": "I-42m", "property": "vacancy", "of": {"defect": "Ag vacancy", "charge": 0}, "method": {"name": "r²SCAN+rVV10 supercell, relaxed in a fixed cell", "program": "dft", "known_error": "In 25 pure metals the vacancy's energy was 0.3 eV from the measured one on average and up to 1.1 eV off, and five vacancies other than O's in compounds with a gap were 0.2 to 1.1 eV too low; no alloy or metallic compound was checked, and of magnetic compounds only two oxides, whose O vacancies were 0.3 and 0.9 eV too high."}, "notes": ["It is in a supercell of 64 atoms that repeats every 12.8 Å.", "In the compound the chemical potential of Ag is at most its element's, and wherever it is lower, the vacancy costs less by as much.", "This functional tends to spread holes that may really be localised, with a distortion and a deep level, and no starting structure was made to localise a single one.", "Only the neutral defect was calculated, though in a crystal with a gap a charged one may cost less.", "The values leave out spin–orbit coupling.", "The remaining notes are on the crystal's structure and ground state.", "r²SCAN+rVV10 puts Cu's and Ag's filled d levels too high, so such a compound's gap is typically 0.6 to 1.1 eV too narrow, and can close.", "With spin–orbit coupling a gap in r²SCAN+rVV10 is usually too narrow, so it needn't be nearer the real one than the gap without."], "values": {"formation_energy_with_its_atom_put_in_its_element_eV": 1.13, "the_same_with_no_atom_moved_eV": 1.31, "element_as": "fcc Ag (space group Fm-3m)", "change_of_net_moment_muB": null}, "structure": {"cell": {"a": 6.402, "c": 12.414}, "sites": [["Ag", "2a", 0, 0, 0], ["Mg", "4d", 0, 0.5, 0.25], ["Al", "2b", 0, 0, 0.5], ["Te", "8i", 0.2378, 0.2378, 0.3794]], "relaxed_in": "r²SCAN+rVV10", "starting_structure": "a calculated one from the Alexandria database"}, "ground_state": {"method": "r²SCAN+rVV10", "program": "dft", "energy_above_hull_meV_per_atom": 6, "magnetic_order": "none"}, "notes_on_the_results": {"notes": ["Relaxing moves the nearest atoms: 4 Te by 0.17 Å inwards.", "It has no moment in this cell, where both spins share an odd number of electrons equally, though a lone vacancy would have at least one unpaired. The crystal's gap in r²SCAN+rVV10 is 2.31 eV, and the vacancy leaves 1.0 holes in the valence band or near it. Electrons or holes crowd the band of so small a cell, and an estimate of that, 0.07 eV, has been taken off the energy.", "A learned potential (PET-OMat) gave DFT its first guess, and found no other low minimum by pushing the atoms around this vacancy."]}, "run_times": {"this_property": ["The learned potential PET-OMat, relaxations of a supercell with a vacancy (63 atoms, 1 defect position): 23 s on 16 vCPUs (Intel Xeon).", "r²SCAN+rVV10 relaxation in a fixed cell, 2 runs (4 k-points, 4 steps): 25 s (64 atoms) and 27 s (63 atoms) on 16 vCPUs (AMD EPYC).", "r²SCAN+rVV10 single point, 4 runs (63 atoms): from 22 s (4 k-points) to 31 s (16 k-points) on 16 vCPUs (AMD EPYC), summing to 1.9 min.", "r²SCAN+rVV10 single point, 2 runs (8 atoms): 7 s (32 k-points) and 9 s (128 k-points) on 4 vCPUs (AMD EPYC).", "Together these used 51 vCPU-minutes.", "Its runs, timed or not, include those on the perfect crystal, but not any shared ones behind its element's energy."]}}